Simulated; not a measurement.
{"series": "Ni adatoms on faces of Au", "what_changes": "the face", "about": "These values are gathered from the members' own records, and the series may have further members that aren't given here. A pair of members is compared in the methods that have both. The methods disagree on it if two put it in opposite orders, each by more than any stated margin, and it's otherwise too close to tell if one is within that margin. Signs are counted likewise. A percentage is null where the mean size is within the margin. Agreement between methods doesn't show that they're right.", "quantities": [{"quantity": "barrier for hopping, in the easiest direction, in eV", "methods_and_checks": ["Plane-wave PAW in the DFT code. Sites and paths were searched on a learned potential that was corrected to each member's first method, and were converged in every semilocal one, while any hybrid's values are single points. A barrier for hopping is the highest saddle on the lowest route that was found from the adatom's lowest site to a copy of it, less that site's energy. On flat faces, mostly of metals, r²SCAN+rVV10's barriers have a median error of 26% against 87 measurements, which misses our mark of 20%."], "members": [{"member": "Au(100)", "r²SCAN+rVV10": 0.963, "PBEsol": 1.172, "RPBE": 0.94}, {"member": "Au(111)", "r²SCAN+rVV10": 0.108, "PBEsol": 0.155, "RPBE": 0.111}], "agreement": {"margin": 0.02, "all methods": {"on_each_member's_sign": {"agree": 2, "disagree": 0}, "on_each_pair's_order": {"agree": 1, "disagree": 0}}, "PBEsol against r²SCAN+rVV10": {"on_each_member's_sign": {"agree": 2, "disagree": 0}, "on_each_pair's_order": {"agree": 1, "disagree": 0}, "mean_difference": 0.128, "mean_absolute_difference_as_percent_of_the_mean_size": 23.9, "mean_absolute_difference_in_changes_between_members_as_percent_of_their_mean_size": 18.9}, "RPBE against r²SCAN+rVV10": {"on_each_member's_sign": {"agree": 2, "disagree": 0}, "on_each_pair's_order": {"agree": 1, "disagree": 0}, "mean_difference": -0.01, "mean_absolute_difference_as_percent_of_the_mean_size": 2.4, "mean_absolute_difference_in_changes_between_members_as_percent_of_their_mean_size": 3.0}}}, {"quantity": "barrier for exchange with a surface atom, in eV", "methods_and_checks": ["Plane-wave PAW in the DFT code. Sites and paths were searched on a learned potential that was corrected to each member's first method, and were converged in every semilocal one, while any hybrid's values are single points. In an exchange the adatom takes a surface atom's place, and that atom becomes the adatom. On flat faces, mostly of metals, r²SCAN+rVV10's barriers have a median error of 26% against 87 measurements, which misses our mark of 20%."], "members": [{"member": "Au(100)", "r²SCAN+rVV10": 0.265, "PBEsol": 0.25, "RPBE": 0.121}, {"member": "Au(111)", "r²SCAN+rVV10": 0.684, "PBEsol": 0.927, "RPBE": 0.505}], "agreement": {"margin": 0.02, "all methods": {"on_each_member's_sign": {"agree": 2, "disagree": 0}, "on_each_pair's_order": {"agree": 1, "disagree": 0}}, "PBEsol against r²SCAN+rVV10": {"on_each_member's_sign": {"agree": 2, "disagree": 0}, "on_each_pair's_order": {"agree": 1, "disagree": 0}, "mean_difference": 0.114, "mean_absolute_difference_as_percent_of_the_mean_size": 27.2, "mean_absolute_difference_in_changes_between_members_as_percent_of_their_mean_size": 61.6}, "RPBE against r²SCAN+rVV10": {"on_each_member's_sign": {"agree": 2, "disagree": 0}, "on_each_pair's_order": {"agree": 1, "disagree": 0}, "mean_difference": -0.162, "mean_absolute_difference_as_percent_of_the_mean_size": 34.0, "mean_absolute_difference_in_changes_between_members_as_percent_of_their_mean_size": 8.4}}}, {"quantity": "adsorption energy, in eV", "methods_and_checks": ["Plane-wave PAW in the DFT code. Sites and paths were searched on a learned potential that was corrected to each member's first method, and were converged in every semilocal one, while any hybrid's values are single points. An adsorption energy is from the clean slab and the free atom, and is negative where the atom binds. Against 26 measured adsorption energies of metal atoms, nearly all on metals, r²SCAN+rVV10's median error is 26% (0.53 eV; always guessing the measured median gives 15%), and it binds too strongly in 21. That misses our mark of 10%."], "members": [{"member": "Au(100)", "r²SCAN+rVV10": -3.691, "PBEsol": -4.232, "RPBE": -3.02}, {"member": "Au(111)", "r²SCAN+rVV10": -3.026, "PBEsol": -3.576, "RPBE": -2.512}], "agreement": {"margin": 0.02, "all methods": {"on_each_member's_sign": {"agree": 2, "disagree": 0}, "on_each_pair's_order": {"agree": 1, "disagree": 0}}, "PBEsol against r²SCAN+rVV10": {"on_each_member's_sign": {"agree": 2, "disagree": 0}, "on_each_pair's_order": {"agree": 1, "disagree": 0}, "mean_difference": -0.546, "mean_absolute_difference_as_percent_of_the_mean_size": 16.2, "mean_absolute_difference_in_changes_between_members_as_percent_of_their_mean_size": 1.4}, "RPBE against r²SCAN+rVV10": {"on_each_member's_sign": {"agree": 2, "disagree": 0}, "on_each_pair's_order": {"agree": 1, "disagree": 0}, "mean_difference": 0.592, "mean_absolute_difference_as_percent_of_the_mean_size": 17.6, "mean_absolute_difference_in_changes_between_members_as_percent_of_their_mean_size": 23.6}}}]}